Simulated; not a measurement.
{"formula": "Rb3ZrF8", "space_group": "I-42m", "property": "relaxed structure and formation energy", "method": {"name": "r²SCAN", "program": "dft", "known_error": "On oxides and halides in our tests, it missed measured formation enthalpies by 0.07 eV per atom and volumes by 1% on average. Its competing phases and elements may have used any of our builds. Put on one zero, their energies agreed within 0.13 meV per atom in nine of ten, but about one magnetic run in fifty ended in another state."}, "notes": ["A learned potential took the relaxation's first steps, and DFT finished it. No distortion of lower symmetry was looked for, except any that an order of spins or orbitals brings, so the crystal may be unstable against one.", "The hull is built from a list of measured and predicted phases of these elements, in the same method. Most of those were relaxed by a learned potential and then loosely by DFT, which in a few left the potential's cell as it was.", "In our tests the cohesive energies of 22 transition metals missed by 0.4 eV per atom on average, and a compound carries its elements' errors in proportion.", "The states at the Fermi level are averaged over about 0.1 eV.", "A label such as Rb1 counts that element's sites, in the structure's order.", "The formation energy is relative to bcc Rb, ω-Zr (lower in r²SCAN than its usual form) and F₂ molecules.", "r²SCAN can give a metal moments that are too large, or that the real one lacks, and can choose the wrong order."], "caution": "Some of these results are doubtful; see the notes after them.", "values": {"formation_energy_eV_per_atom": -3.22, "energy_above_hull_meV_per_atom": 50, "cohesive_energy_eV_per_atom": 4.47, "band_gap_eV": 0.0, "states_at_fermi_level_per_eV_per_atom": 0.83, "unenhanced_sommerfeld_coefficient_mJ_per_K2_per_mol_of_atoms": 1.97, "density_g_per_cm3": 3.87, "volume_Å3_per_atom": 17.88, "magnetic_order": "ferromagnetic", "kind_of_order_is_decided_in_this_method": false, "net_moment_μB_per_formula_unit": 1.0, "dimensions_of_bonding": 3, "is_polar": false, "nearest_neighbours_Å": {"Zr–F": 2.07, "Rb–F": 2.77}, "neighbours": {"Rb1": "8 F (4 at 2.84 and 4 at 3.02 Å)", "Rb2": "8 F (4 at 2.77 and 4 at 3.06 Å)", "Zr": "8 F (4 at 2.07 and 4 at 2.15 Å) [distorted ZrF₈ triangular dodecahedron]", "F1": "1 Zr at 2.15 Å and 3 Rb (2 at 2.77 and 1 at 3.02 Å)", "F2": "1 Zr at 2.07 Å and 3 Rb (1 at 2.84 and 2 at 3.06 Å)"}, "lowest_mixture_of_other_formulas": [{"formula": "Rb2ZrF6", "space_group": "C2/c", "share_of_atoms": 0.75, "formation_energy_eV_per_atom": -3.681, "structure_is_by_analogy": true}, {"formula": "RbF2", "space_group": "I4/mmm", "share_of_atoms": 0.25, "formation_energy_eV_per_atom": -2.038, "structure_is_from": "Alexandria"}], "energy_above_that_mixture_meV_per_atom": 50}, "structure": {"cell": {"a": 6.816, "c": 9.235}, "sites": [["Rb", "2a", 0, 0, 0], ["Rb", "4d", 0, 0.5, 0.25], ["Zr", "2b", 0, 0, 0.5], ["F", "8i", 0.1183, 0.1183, 0.303], ["F", "8i", 0.2095, 0.2095, 0.551]], "relaxed_in": "r²SCAN", "before_relaxation": {"source": "a calculated one from the Alexandria database", "space_group": "I-42m", "cell": {"a": 6.86, "c": 9.739}, "sites": [["Rb", "2a", 0, 0, 0], ["Rb", "4d", 0, 0.5, 0.25], ["Zr", "2b", 0, 0, 0.5], ["F", "8i", 0.122, 0.122, 0.3133], ["F", "8i", 0.2117, 0.2117, 0.5509]]}}, "notes_on_the_results": {"notes": ["The Rb₂ZrF₆ in the mixture lies 5 meV per atom below a measured form, which is in space group P-3m1 (COD 1534286).", "Another structure of this formula, one built by analogy in space group I4/mmm, lies 43 meV per atom above the crystal.", "The magnetic order is undecided, since the lowest states are too close to rank with confidence.", "Its Fermi level lies about 0.1 eV above a gap of about 0.5 eV, with 1 electron between them for every 12 atoms, and less than 0.1 eV below a gap of about 6.6 eV, with 1 hole between them for every 12 atoms. The crystal's carriers and moments are those of holes in its anions' p bands. A functional without exact exchange spreads such holes too far, and so can a hybrid on the same symmetric structure. A real crystal would probably trap them, on single anions or in bonds between two, and not be a magnetic metal."]}, "run_times": {"relaxation_and_ground_state": ["The learned potential PET-MAD, first guess at the structure, which DFT may not use (12 atoms): 13 s on 4 vCPUs (AMD EPYC).", "r²SCAN single point, 5 runs (12 atoms): from 14 s (5×5×5 k-mesh, light settings) to 38 s (128 k-points, spin-polarised, light settings) on 4 vCPUs (Intel Xeon), summing to 2.5 min.", "r²SCAN single point, 7 runs (spin-polarised): from 19 s to 31 s (both of those: 24 atoms, 64 k-points, light settings) on 16 vCPUs (Intel Xeon), summing to 2.8 min.", "r²SCAN relaxation (12 atoms, 192 k-points, spin-polarised, 6 steps): 22 s on 16 vCPUs (Intel Xeon).", "r²SCAN single point with band energies, 2 runs (12 atoms, 432 k-points, spin-polarised): 19 s (bands at 11 k-points) and 38 s (bands at 106 k-points) on 16 vCPUs (Intel Xeon).", "Together these used 77 vCPU-minutes."]}}